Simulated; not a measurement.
{"formula": "LaAuO", "space_group": "R-3m", "property": "effective masses", "method": {"name": "r²SCAN without spin–orbit coupling or phonons, as the bare bands' conductivity masses, averaged over each edge's carriers at 300 K", "program": "The DFT code and BoltzTraP2 26.3.1", "known_error": "In our tests against HSE06 with spin–orbit coupling, r²SCAN's mean masses were 8% off for the electrons of 12 semiconductors and 13% off for the holes of nine, which were mostly too light."}, "notes": ["A carrier's mass is the harmonic mean over directions.", "The distance to the next band is the least at one k-point, among the states within 0.1 eV of the edge.", "Spin–orbit coupling on its heavy atoms can change the masses markedly.", "Coordinates of k are in the reciprocal axes of the conventional cell."], "caution": "The crystal's structure or ground state is in some doubt; see the notes after the results.", "values": {"electron_mass_mₑ": 0.62, "electron_masses_by_direction_mₑ": {"in the ab plane": 0.46, "along c": 2.1}, "electron_density_of_states_mass_mₑ": 2.3, "effective_density_of_conduction_states_at_300_K_per_cm3": 8.6e+19, "conduction_bottom_at": "zone-boundary point k = (0.5, 0, 0.5)", "distance_to_the_next_conduction_band_eV": 1.1, "hole_mass_mₑ": 1.1, "hole_masses_by_direction_mₑ": {"in the ab plane": 2.3, "along c": 0.56}, "hole_density_of_states_mass_mₑ": 5.9, "effective_density_of_valence_states_at_300_K_per_cm3": 3.6e+20, "valence_top_at": "near k = (0, 0.22, 0.14)", "distance_to_the_next_valence_band_eV": 1.96}, "structure": {"cell": {"a": 4.087, "c": 26.454}, "sites": [["La", "6c", 0, 0, 0.1095], ["Au", "6c", 0, 0, 0.3613], ["O", "6c", 0, 0, 0.2001]], "relaxed_in": "r²SCAN", "starting_structure": "a calculated one from the Alexandria database"}, "ground_state": {"method": "r²SCAN", "program": "dft", "energy_above_hull_meV_per_atom": 70, "magnetic_order": "none"}, "notes_on_the_results": {"notes": ["The valence band comes within 0.02 eV of its top at a point near k = (0.12, 0.12, 0) too.", "The remaining notes are on the crystal's structure and ground state.", "The crystal lies 70 meV per atom above another structure of this formula, one from Alexandria in space group P4/nmm.", "In our tests on compounds of Rh, Ir, Pd, Pt or Au with oxygen or a halogen, so narrow a gap in r²SCAN was typically 45 to 65% narrower than HSE06's, which may itself be too wide."]}, "run_times": {"this_property": ["r²SCAN single point with band energies, 5 runs (6 atoms, 242 k-points): from 8 s (bands at 2 k-points) to 25 s (bands at 277 k-points) on 4 vCPUs (AMD EPYC), summing to 84 s.", "r²SCAN single point with band energies, 2 runs (6 atoms, 242 k-points, bands at 320 k-points): 7 to 11 s each on 16 vCPUs (AMD EPYC).", "BoltzTraP2, band interpolation and Boltzmann transport (6 atoms, 2 bands, 800 irreducible k-points): 33 s on 4 vCPUs (AMD EPYC).", "Together these used 13 vCPU-minutes."]}}